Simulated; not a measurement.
{"fragment": "N", "formula": "N", "covered_by": "PhEt*, 3 in the cell, or 1.7 a nm²", "abbreviations": {"PhEt": "ethylbenzene, C8H10"}, "face": "Mo(110)", "about": "Part of a network of reactions for the thermal atomic layer deposition of Mo on itself. The slab was cut from the crystal at rev-vdW-DF2's lattice (a = 3.149 Å), and is 6.7 Å thick, with its lowest 50% of atoms held. In rev-vdW-DF2's tests of this slab with Cl, CO and an adatom, a finer k-mesh than the energies' moved an energy of adsorption by up to 0.03 eV (1.5%), a wider cell (where the site was the same) by 0.02 eV (0.8%), and more held layers by 0.02 eV (0.9%), where the percentages are of those energies' mean size. ", "method": "Plane-wave PAW DFT in our DFT code. rev-vdW-DF2 made the structures and vibrations, from starts that learned potentials proposed, and r²SCAN+rVV10, optB88-vdW and RPBE are single points on those structures. optB88-vdW is close kin to rev-vdW-DF2, so their agreement shows little. RPBE has no dispersion, so it binds large fragments too weakly, to the slab and to each other. A star marks what is adsorbed. Energies are electronic, with no zero-point energy unless they say so. PET-MAD ran with D3 dispersion. The slab is Mo100, with its lowest 50 atoms held, in a cell of 1.75 nm² by 25 Å, with a dipole correction. Its k-mesh is 2×2 shifted for structures and 3×3 for energies, which are extrapolated from a Gaussian smearing of 0.2 eV. Each energy had a search for lower electronic states. rev-vdW-DF2's also tested for a magnet, and the other methods have spin only where it found one. In a bond or a structure the slab's atoms are marked (s) and the layer's (l), and z is from the slab's highest atom under the layer alone. Atoms count as bonded within 1.22 times the sum of their covalent radii plus 0.1 Å, and hollows of different stacking aren't told apart. Wavenumbers are with the slab held still, so by the reduced mass the stretch of a bond to one of its atoms is too low, by up to about half where that atom is much the lighter. The layer is held still too, so the stretch of a heavy atom's bond to one of its light atoms can be several times too low. The layer's copies are spectators, and whatever the equation names is added to them. Every structure has that same count, which stay whole on the slab but are arranged anew, and its energy is taken against the layer alone, as its own search arranged it, which needn't be the lowest way. What is added can squeeze the spectators into the rest of a small cell, which can cost more than on a wide face at this coverage. Only a metal atom that is added, bare or in a complex, may bond to spectators, and not if one of its ligands is their like. Any other bond to one counts as another species, and so as another step. Whether such a layer would form, or last at a process's temperature, isn't tested here.", "the_layer_alone_in_rev-vdW-DF2": {"copies_by_their_bonds": {"C to 1 Mo (×3); C to 2 Mo (×2); C to 3 Mo": 3}}, "known_errors": ["Against 9 binding energies of H, O and small molecules on Ru, Rh and Ir, derived from measurements, the mean absolute error was 0.33 eV (29% of the mean size) in rev-vdW-DF2, 0.49 (43%) in r²SCAN+rVV10, 0.33 (29%) in optB88-vdW and 0.29 (25%) in RPBE. In rev-vdW-DF2, all of them were too strong. RPBE's error is mostly that of NH₃ and two alkanes, which it binds too weakly or not at all. In rev-vdW-DF2, 7 differences between them of over 0.2 eV (0.61 on average) were 25% off, and 100% had the right sign. So rev-vdW-DF2 missed our pass mark (0.2 eV and 25%, with differences under 50% off and 85% right in sign). Trends between faces are barely tested. No measured case had a halogen, a precursor or a large ligand, or was on Mo or a compound.", "That check is of clean faces. Among spectators only two values were checked, water's binding among O on Ru and CO's barrier to burning among O on Rh (with 0.44 of a layer, against the measured 0.5), and the mean absolute error was 0.18 eV (20% of the mean size) in rev-vdW-DF2, 0.33 (37%) in r²SCAN+rVV10, 0.18 (21%) in optB88-vdW and 0.27 (30%) in RPBE. These are too few for a pass.", "A lower arrangement may exist. A fragment that is no step's reactant has seldom had such a start.", "Of 161 random states and tops on covered faces, a search twice as long from another seed found one lower by over 0.1 eV for 29 (18%), by 1.12 eV at most, and only a higher one for 25. It found one for 1 of the 2 that had none.", "In 14 random cases with no spin in the narrower cells, VASP's r²SCAN+rVV10 gave the saddles' heights over their two ends within 0.008 eV of this program's on average (1.0% of their mean size), and 0.04 eV at worst."], "search": "The learned potential PET-MAD relaxed 73 starts, and then 32 changes to the lowest. Some were set aside, as a spectator broke up (10 starts); it bonded to a spectator (1 start). Another learned potential relaxed the lowest again. DFT relaxed 4 of the proposed structures.", "reaction": "NH3(g) → N* + 1.5 H2(g)", "its_energy_eV": {"covered": {"rev-vdW-DF2": -1.04, "r²SCAN+rVV10": -1.06, "optB88-vdW": -1.1, "RPBE": -0.63, "range": "0.47 eV, 49% of their mean size (0.06 eV without RPBE)", "signs": "agree"}, "clean": {"rev-vdW-DF2": -0.95, "r²SCAN+rVV10": -0.95, "optB88-vdW": -1.01, "RPBE": -0.59}}, "rise_from_the_clean_face_eV": {"rev-vdW-DF2": -0.09, "r²SCAN+rVV10": -0.1, "optB88-vdW": -0.09, "RPBE": -0.04, "range": "0.06 eV, of values near zero (0.01 eV without RPBE)", "signs": "agree"}, "in_rev-vdW-DF2": {"bonded": "N to 3 Mo", "bonded_on_the_clean_face": "N to 3 Mo", "bonds_to_the_slab_Å": {"N1–Mo(s)": [1.97, 1.98, 2.09]}, "bader_charge_e": -1.24, "work_function_eV": {"the_layer_alone": 3.58, "with_it": 3.62}, "wavenumbers_cm-1": "269 452 547", "to_the_nearest_spectators_Å": ["N1–H(l) 2.80", "N1–H(l) 3.45", "N1–H(l) 3.47"], "structure_Å": "N1 0.00 0.00 1.01; Mo(s) -0.45 -1.58 -0.08; Mo(s) -1.44 1.01 -0.12; Mo(s) 1.35 0.94 -0.09; H(l) -1.17 2.07 2.49; H(l) -1.49 -2.53 2.81; H(l) 2.89 -1.14 2.57"}, "notes": ["Some of the clean face's values are from a cell of another width."], "run_times": ["a search for a fragment's layers with the learned potential PET-MAD (226 atoms): 3,383 s on 16 vCPUs (AMD EPYC).", "anneals by molecular dynamics, and relaxations with a learned potential, and not DFT (154 atoms): 136 s on one shared H100.", "relaxations with a learned potential, and not DFT, 2 runs (154 to 155 atoms): 2 to 4 s each on one shared H100.", "rev-vdW-DF2 relaxation of a slab in our DFT code, 9 runs (154 to 155 atoms): 256 to 1,374 s each on 16 vCPUs (AMD EPYC, Intel Xeon).", "a run of our DFT code that needed more memory, 3 runs (154 to 155 atoms): 186 to 955 s each on 16 vCPUs (AMD EPYC, Intel Xeon).", "rev-vdW-DF2 single point on a slab in our DFT code, with a search for lower electronic states, 3 runs (154 to 155 atoms): 241 to 523 s each on 32 vCPUs (AMD EPYC, Intel Xeon).", "a search for a fragment's poses with the learned potential PET-MAD (101 atoms): 94 s on 16 vCPUs (Intel Xeon).", "a search for a fragment's poses among spectators with the learned potential PET-MAD (155 atoms): 554 s on 16 vCPUs (Intel Xeon).", "rev-vdW-DF2 single point on a slab in our DFT code, with a search for lower electronic states, 2 runs (154 atoms): 61 to 548 s each on 16 vCPUs (AMD EPYC).", "r²SCAN+rVV10 single point on a slab in our DFT code, with a search for lower electronic states, 2 runs (154 to 155 atoms): 332 to 976 s each on 16 vCPUs (AMD EPYC, Intel Xeon).", "optB88-vdW single point on a slab in our DFT code, with a search for lower electronic states, 2 runs (154 to 155 atoms): 117 to 164 s each on 16 vCPUs (AMD EPYC, Intel Xeon).", "RPBE single point on a slab in our DFT code, with a search for lower electronic states, 2 runs (154 to 155 atoms): 85 to 88 s each on 16 vCPUs (AMD EPYC).", "rev-vdW-DF2 force constants of an adsorbate by finite differences in our DFT code (155 atoms): 206 s on 16 vCPUs (AMD EPYC)."]}